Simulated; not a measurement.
{"formula": "Ba2NiIrIn4", "space_group": "Amm2", "property": "surface energy and work function", "of": {"face": "(0 0 1)", "terminations": ["Ba, with 2 In at 1.43 Å beneath it as cut", "Ba, with 2 In at 1.49 Å beneath it as cut"]}, "method": {"name": "r²SCAN on a slab", "program": "dft", "known_error": "In our r²SCAN tests, work functions were 0.2 eV too low on average and up to 0.7 (37 faces of 16 crystals), and five elements' mean surface energies within 21% of measurement; compounds' are untested."}, "notes": ["The slab has no spin, so any moment that Ni would take up at the face is left out.", "The surface stress is rough: in our test on one face of a metal, it went from 0.8 to 1.9 N/m with the mesh and the thickness.", "The cut breaks 22.5 Ba–In (3.69 to 3.77 Å), 2.8 Ba–Ir (3.15 Å) and 2.8 Ba–Ni (3.13 Å) bonds per nm², for the two new faces together.", "The slab's two sides differ, so its energy and stress are their means, and any pair of numbers is in the order of the terminations.", "The slab is bare and stoichiometric. A learned potential (PET-OMat) chose its cut and starting positions, from which r²SCAN relaxed it, with its middle held. A reconstruction may have been missed, and no other thickness was tried.", "The values leave out spin–orbit coupling."], "values": {"mean_surface_energy_J_per_m2": 0.65, "work_function_eV": [2.0, 1.99], "mean_tensile_surface_stress_averaged_over_directions_N_per_m": 0.8, "outer_atoms_move_out_from_slab_middle_A": [{"Ba": -0.14}, {"Ba": -0.13}]}, "structure": {"cell": {"a": 7.938, "b": 4.471, "c": 11.756}, "sites": [["Ba", "2a", 0, 0, 0], ["Ba", "2b", 0.5, 0, 0.0937], ["Ni", "2a", 0, 0, 0.2659], ["Ir", "2b", 0.5, 0, 0.826], ["In", "4c", 0.1887, 0, 0.7152], ["In", "4c", 0.3019, 0, 0.3734]], "relaxed_in": "r²SCAN", "starting_structure": "a calculated one from the Open Quantum Materials Database", "slab": {"atoms": 24, "thickness_A": 17.6, "surface_cell": {"a": 4.47, "b": 7.94, "gamma": 90.0}}}, "ground_state": {"method": "r²SCAN", "program": "dft", "energy_above_hull_meV_per_atom": 52, "magnetic_order": "none"}, "notes_on_the_results": {"notes": ["Another cut of this face gives 0.7 J/m², as the mean of its two sides."]}, "run_times": {"this_property": ["The learned potential PET-OMat, first guess at the structure, which DFT may not use (8 atoms): 10 s on 4 vCPUs (AMD EPYC).", "The learned potential PET-OMat, screening and relaxations of candidate slabs, 3 runs (at most 112 atoms): from 24 s (1 face) to 3.1 min (13 faces) on 16 vCPUs, summing to 4.1 min.", "r²SCAN relaxation in a fixed cell, 5 runs (cell with vacuum): from 57 s (24 atoms, 45 k-points, 6 steps) to 3.1 min (40 atoms, 20 k-points, 7 steps) on 16 vCPUs, summing to 8.8 min.", "r²SCAN single point, 10 runs: from 32 s (8 atoms, 1,092 k-points) to 3.1 min (48 atoms, 49 k-points, cell with vacuum) on 16 vCPUs, summing to 12 min.", "Together these used 6.7 vCPU-hours.", "These runs were for 5 cuts of its faces together."]}}